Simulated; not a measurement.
{"formula": "Ba5Bi2O2", "space_group": "C2/m", "property": "band gap", "method": {"name": "HSE06, without phonons or spin–orbit coupling, but for the values that name the coupling", "program": "dft", "known_error": "In our tests on 56 compounds of Tl, Pb or Bi, HSE06 without spin–orbit coupling missed the measured gap by 0.5 eV on average, and was usually too wide."}, "notes": ["HSE06's band edges were sought on its k-mesh, at points where the ground state's bands lie at or near their edges, and where its own levels pointed to a narrower gap. So a place that symmetry doesn't fix is usually taken from those bands, and is only rough.", "The change that spin–orbit coupling makes to the gap is from HSE06 made self-consistent with it.", "In our tests on 16 gaps under 4 eV, HSE06 with the coupling was 0.2 eV narrower than measured on average, and it can be 1 eV narrower in an ionic crystal.", "Coordinates of k are in the reciprocal axes of the conventional cell."], "caution": "The crystal's structure or ground state is in some doubt; see the notes after the results.", "values": {"band_gap_eV": 1.44, "gap_type": "indirect", "valence_top_at": "near k = (0, 0.44, 0)", "conduction_bottom_at": "zone-boundary point k = (1, 0, 0)", "least_direct_gap_eV": 1.51, "least_direct_gap_at": "zone-boundary point k = (1, 0, 0)", "band_gap_with_spin_orbit_eV": 1.11, "gap_type_with_spin_orbit": "direct, or nearly so", "least_direct_gap_with_spin_orbit_eV": 1.11}, "structure": {"cell": {"a": 14.108, "b": 5.568, "c": 8.103, "beta": 104.75}, "sites": [["Ba", "2a", 0, 0, 0], ["Ba", "4i", 0.1435, 0, 0.576], ["Ba", "4i", 0.3258, 0, 0.104], ["Bi", "4i", 0.4014, 0, 0.7024], ["O", "4i", 0.1611, 0, 0.8906]], "relaxed_in": "r²SCAN+rVV10", "starting_structure": "a calculated one from the Alexandria database"}, "ground_state": {"method": "r²SCAN+rVV10", "program": "dft", "energy_above_hull_meV_per_atom": 89, "band_gap_eV": 1.21, "band_gap_with_spin_orbit_eV": 0.92, "magnetic_order": "none"}, "notes_on_the_results": {"notes": ["The remaining notes are on the crystal's structure and ground state.", "Another structure of this formula, one from Alexandria in space group P4/mmm, lies 47 meV per atom below the crystal."]}, "run_times": {"this_property": ["HSE06 single point with band energies, 2 runs (9 atoms): 11 s (15 k-points, bands at 2 k-points) and 34 s (50 k-points, bands at 7 k-points) on 16 vCPUs (AMD EPYC).", "HSE06+SOC single point with band energies (9 atoms, 15 k-points, bands at 2 k-points): 77 s on 16 vCPUs (AMD EPYC).", "Together these used 33 vCPU-minutes."]}}